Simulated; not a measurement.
{"formula": "PbCu(CO3)2", "space_group": "P-1", "property": "band gap", "method": {"name": "HSE06, without phonons or spin–orbit coupling, but for the values that name the coupling", "program": "dft", "known_error": "In our tests on nine magnetic oxides of copper, HSE06's gap was always wider than the measured one, by 1.4 eV on average."}, "notes": ["Whether the gap is direct is judged in the zone of the magnetic cell, which is twice as large as the crystal's primitive cell and folds its bands.", "Excitations within a partly filled d shell can absorb light far below this gap.", "That is with the moments along c, and is only an estimate, since a magnet's band edges may be other states in the two methods.", "The remaining notes are on the crystal's structure and ground state.", "r²SCAN binds monovalent Cu in oxides too weakly against divalent Cu and the metal, by about 0.1 eV for each Cu atom in our test against measurement. So it makes Cu₂O unstable against CuO and Cu, though the real one is stable.", "r²SCAN can choose the wrong magnetic order, or give one to a crystal that really has none."], "structure": {"cell": {"a": 4.689, "b": 5.107, "c": 6.097, "alpha": 69.71, "beta": 70.62, "gamma": 62.79}, "sites": [["Pb", "1a", 0, 0, 0], ["Cu", "1h", 0.5, 0.5, 0.5], ["C", "2i", 0.2015, 0.2835, 0.2801], ["O", "2i", 0.0946, 0.6642, 0.7276], ["O", "2i", 0.2524, 0.5042, 0.2965], ["O", "2i", 0.4279, 0.03, 0.2558]], "relaxed_in": "r²SCAN", "starting_structure": "a calculated one from the Alexandria database"}, "values": {"band_gap_eV": 3.5, "gap_type": "direct", "least_direct_gap_eV": 3.5, "band_gap_with_spin_orbit_eV": 3.48, "sizes_of_the_largest_moments_within_atomic_spheres_μB": {"Cu": 0.78}}, "ground_state": {"method": "r²SCAN", "program": "dft", "energy_above_hull_meV_per_atom": 13, "band_gap_eV": 1.49, "band_gap_with_spin_orbit_eV": 1.47, "magnetic_order": "antiferromagnetic"}, "notes_on_the_results": {"notes": ["The gap with spin–orbit coupling is HSE06's, less the 0.02 eV that the coupling takes from the gap in r²SCAN on this structure.", "The remaining notes are on the crystal's structure and ground state.", "The crystal's relaxation began in space group R-3 with 10 atoms in the primitive cell, and didn't keep that symmetry."]}, "run_times": {"this_property": ["HSE06 single point with band energies (20 atoms, 32 k-points, bands at 6 k-points, spin-polarised): 99 s on 16 vCPUs (Intel Xeon)."]}}